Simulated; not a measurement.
{"material": "amorphous SiO₂/largely crystalline HfO₂ with an oxide layer of 75% Ga and 25% Ti", "family": "dipole layers between amorphous silica and largely crystalline hafnia", "design": {"dopant": "Ga", "codopant": "Ti", "share": 25}, "added_cations_1e14_per_cm2": {"Ga": 5.44, "Ti": 1.81}, "method": "Learned potentials made this structure. NEP89 quenched the two films, and PET-MAD relaxed them, and then, with every mass set to 25 u, melted the middle of the stack at 5000 K, held it at 3200 K for 4.5 ps, cooled it to 1400 K in 9 ps and then to 100 K, and relaxed it. r²SCAN at 500 eV (PAW, Γ point, dipole correction) then relaxed it for up to 12 steps, towards 0.12 eV/Å. Atoms tagged 0 stayed where the potentials put them, and those tagged 2 moved as one body. The undoped stacks' and crystalline oxides' values were calculated beforehand in the DFT code, with the same PAW files. A threshold shift is the vacuum step of a blank, which is the same stack with a layer of HfO₂, less this stack's.", "check_against_measurements": "This method missed its check: for six elements, differences between mean shifts were 0.32 V off, where 0.25 was allowed and predicting no change gives 0.44. That supports a large change's direction, and not its size. The other quantities are unchecked. No measured shift was compared for Ga. Measured with Ti alone, in other stacks: about +0.25 V for 1 nm of its oxide (Maeng et al., Applied Physics Letters 96, 082905, 2010).", "limits": "There is no silicon channel, gate metal or fixed charge, and the layer was put at the interface by hand. The potentials have no explicit long-range electrostatics. PET-MAD's energies favour large dipoles more than r²SCAN's do, so it probably exaggerates differences between layers. The slab's free faces can set its gap. The melt's height is fixed by an assumed volume for each oxide, which the added thickness mostly repeats.", "note": "This is one small glass. Its step scatters from glass to glass by 0.6 to 1.2 V, depending on the layer, so only the mean of many is a prediction. A state's shares are as the DFT code divides it among the atoms, and another division would give other shares.", "zero_of_the_shifts": "The blank only adds HfO₂ to HfO₂, which should shift nothing, yet its vacuum step lies 0.26 ± 0.05 V from that of the stack with no layer, for an unknown cause. So the zero of these shifts is unsure by about that much, and those from the blank were mostly more negative than the measured ones.", "threshold_shift_of_all_cells_V": {"mean": 0.077, "standard_error": 0.066, "cells": 128, "mean_from_the_stack_with_no_layer": 0.342}, "r2SCAN": {"vacuum_step_hafnia_less_silica_eV": -1.026, "slab_gap_eV": 2.766, "highest_filled_state_shares": {"O": 0.95, "Si": 0.0, "Hf": 0.05, "Ga": 0.0, "Ti": 0.0}, "lowest_empty_state_shares": {"O": 0.21, "Si": 0.02, "Hf": 0.0, "Ga": 0.0, "Ti": 0.77}, "threshold_shift_V": -0.269, "largest_force_left_eV_per_angstrom": 0.105, "dopants": {"Ga": {"effective_coordination_number": 4.08, "oxygen_bond_angstrom": 1.869, "share_of_its_oxygens_on_Si": 0.37, "share_of_its_oxygens_on_Hf": 0.63}, "Ti": {"effective_coordination_number": 4.14, "oxygen_bond_angstrom": 1.862, "share_of_its_oxygens_on_Si": 0.67, "share_of_its_oxygens_on_Hf": 0.44}}, "Si_O_Si_bridges": 40, "oxygens_on_one_Si": 16, "O_O_bonds": 0}, "structure_from_the_learned_potentials": {"cell_angstrom": [10.5, 10.5, 29.0], "elements": "O O Si O O O O Si O O O Si O O O Si O Si Si O O O O O O O Si O Si Si O O O Si O O Si O Si O Si O O O O Si O O Si O Si O O O O Si O O Si O O Si Si O O Si Si O Si Si O O O O Hf O O O O O O O O O Hf Hf O Hf Hf O O Hf O Hf O O O Hf O Hf Hf O O O O O O Hf Hf O O O Hf Hf O O Hf O Hf O O Hf O O O Hf O O O O Hf Hf O Hf O O O Hf O O O O Hf Hf O O O O Ga O Ti O O Ti Ga O O Ga Ga O Ga O Ga O O", "tags": "100010011000011001001011001001101010111110011001111100111000010011110011221211122212221211122112112121212221221112121211222212211112221121112121111111111111111111111", "positions_angstrom": [[6.301, 8.902, 10.112], [10.329, 9.98, 5.657], [3.38, 1.358, 6.36], [6.757, 5.049, 8.554], [0.652, 9.544, 10.244], [6.169, 8.656, 5.857], [4.841, 9.188, 8.039], [3.45, 7.185, 11.655], [4.371, 5.289, 17.6], [3.032, 5.545, 5.432], [8.821, 7.913, 5.733], [7.364, 7.682, 6.4], [7.902, 3.769, 6.585], [6.38, 5.591, 10.914], [3.411, 1.837, 10.589], [0.332, 0.782, 6.476], [10.494, 8.426, 7.765], [4.349, 2.035, 9.268], [10.331, 9.633, 8.855], [9.469, 2.91, 8.581], [8.883, 4.827, 10.422], [4.723, 3.605, 9.181], [2.151, 3.42, 13.731], [3.782, 9.815, 10.216], [10.488, 4.592, 6.877], [1.016, 7.548, 5.466], [9.987, 3.794, 9.863], [3.54, 8.05, 6.094], [9.413, 3.357, 7.021], [2.337, 5.006, 13.595], [9.045, 3.431, 13.367], [0.295, 0.471, 8.079], [10.32, 2.784, 11.075], [10.304, 8.426, 6.135], [3.182, 5.681, 12.358], [1.853, 0.997, 6.04], [1.296, 9.257, 11.698], [2.934, 5.645, 15.057], [3.662, 0.436, 11.363], [3.199, 7.656, 17.238], [9.496, 2.25, 12.377], [9.912, 2.078, 6.153], [6.963, 6.157, 6.097], [6.553, 3.149, 10.887], [0.81, 4.615, 9.355], [3.625, 4.202, 6.198], [1.872, 6.428, 7.598], [2.362, 10.429, 12.177], [7.719, 8.453, 9.458], [4.097, 7.275, 10.106], [6.047, 4.36, 9.865], [0.812, 5.638, 13.813], [3.558, 1.579, 7.967], [3.666, 2.724, 5.509], [7.618, 5.278, 17.637], [4.762, 8.712, 9.594], [5.108, 0.6, 12.151], [4.324, 0.111, 5.893], [2.386, 6.914, 6.114], [5.187, 4.408, 6.566], [7.48, 7.823, 8.0], [0.175, 10.479, 14.057], [4.714, 9.126, 6.438], [2.556, 3.998, 7.422], [8.37, 7.362, 10.431], [7.974, 5.973, 11.161], [2.052, 7.877, 18.384], [6.075, 6.272, 15.532], [6.7, 4.818, 6.943], [1.29, 4.928, 7.833], [1.939, 7.79, 11.615], [8.751, 9.696, 9.296], [6.388, 5.764, 23.504], [1.138, 8.518, 21.743], [2.967, 3.68, 17.947], [1.13, 5.79, 21.552], [9.415, 5.822, 15.461], [3.05, 2.438, 16.144], [5.947, 3.129, 16.199], [4.642, 8.52, 21.731], [4.64, 0.545, 21.546], [6.388, 0.514, 23.499], [2.814, 7.447, 19.706], [2.885, 5.765, 23.498], [9.89, 9.638, 22.041], [8.136, 1.801, 23.136], [3.119, 4.468, 19.799], [8.137, 7.05, 23.133], [1.116, 0.573, 19.5], [1.245, 4.611, 17.194], [8.364, 2.659, 17.702], [4.638, 1.803, 23.13], [4.636, 3.268, 21.741], [4.858, 0.57, 19.372], [6.248, 4.585, 19.852], [9.888, 8.203, 23.568], [0.074, 1.389, 13.252], [8.216, 0.796, 19.463], [6.386, 8.205, 23.555], [4.423, 6.163, 19.543], [4.638, 7.055, 23.125], [8.326, 8.187, 16.443], [6.386, 2.955, 23.565], [1.563, 2.322, 18.571], [1.134, 3.266, 21.74], [9.885, 5.761, 23.504], [8.144, 8.515, 21.743], [9.745, 8.732, 17.937], [9.883, 4.385, 22.033], [9.884, 2.953, 23.561], [10.392, 2.427, 16.133], [9.549, 4.647, 19.639], [7.803, 6.062, 19.516], [2.884, 4.386, 22.033], [9.973, 9.821, 19.856], [2.891, 8.204, 23.554], [2.903, 9.433, 15.986], [9.891, 0.512, 23.512], [10.23, 3.4, 18.279], [8.98, 0.092, 17.674], [2.885, 2.954, 23.56], [2.891, 9.637, 22.029], [8.143, 0.539, 21.555], [4.639, 5.79, 21.548], [8.805, 7.658, 19.12], [1.136, 1.801, 23.132], [2.892, 0.513, 23.497], [4.232, 8.154, 15.16], [6.09, 7.122, 19.347], [6.462, 9.969, 19.844], [6.492, 3.505, 18.054], [6.388, 4.386, 22.035], [8.134, 3.262, 21.741], [1.135, 7.052, 23.132], [9.923, 1.889, 19.666], [5.748, 1.182, 9.502], [8.135, 5.789, 21.551], [0.932, 6.282, 15.897], [4.259, 10.419, 17.424], [2.974, 10.414, 19.927], [1.133, 0.543, 21.551], [1.434, 9.434, 18.07], [6.394, 9.638, 22.03], [4.887, 1.465, 16.155], [1.32, 8.167, 15.502], [1.486, 0.312, 15.015], [0.676, 7.11, 17.885], [6.841, 9.017, 13.85], [7.68, 9.553, 15.29], [4.397, 8.148, 12.487], [6.553, 1.386, 11.147], [8.361, 6.127, 12.703], [6.579, 1.907, 19.38], [4.399, 6.486, 15.994], [9.475, 5.144, 13.688], [8.25, 1.294, 11.886], [9.364, 10.394, 15.012], [5.085, 9.219, 13.757], [7.782, 6.406, 16.19], [4.211, 0.1, 14.763], [1.503, 2.298, 15.114], [0.246, 9.297, 12.953], [8.791, 1.399, 16.276], [7.008, 0.689, 15.945], [4.551, 2.366, 18.237]]}, "structure_after_r2SCAN": {"cell_angstrom": [10.5, 10.5, 29.0], "elements": "O O Si O O O O Si O O O Si O O O Si O Si Si O O O O O O O Si O Si Si O O O Si O O Si O Si O Si O O O O Si O O Si O Si O O O O Si O O Si O O Si Si O O Si Si O Si Si O O O O Hf O O O O O O O O O Hf Hf O Hf Hf O O Hf O Hf O O O Hf O Hf Hf O O O O O O Hf Hf O O O Hf Hf O O Hf O Hf O O Hf O O O Hf O O O O Hf Hf O Hf O O O Hf O O O O Hf Hf O O O O Ga O Ti O O Ti Ga O O Ga Ga O Ga O Ga O O", "tags": "100010011000011001001011001001101010111110011001111100111000010011110011221211122212221211122112112121212221221112121211222212211112221121112121111111111111111111111", "positions_angstrom": [[6.321, 8.906, 10.104], [10.329, 9.98, 5.657], [3.38, 1.358, 6.36], [6.757, 5.049, 8.554], [0.711, 9.518, 10.195], [6.169, 8.656, 5.857], [4.841, 9.188, 8.039], [3.512, 7.104, 11.528], [4.56, 5.193, 17.35], [3.032, 5.545, 5.432], [8.821, 7.913, 5.733], [7.364, 7.682, 6.4], [7.902, 3.769, 6.585], [6.378, 5.565, 10.922], [3.437, 1.809, 10.574], [0.332, 0.782, 6.476], [10.494, 8.426, 7.765], [4.367, 2.032, 9.254], [10.331, 9.633, 8.855], [9.469, 2.91, 8.581], [8.88, 4.806, 10.417], [4.723, 3.605, 9.181], [2.23, 3.336, 13.526], [3.8, 9.776, 10.197], [10.488, 4.592, 6.877], [1.016, 7.548, 5.466], [9.997, 3.8, 9.847], [3.54, 8.05, 6.094], [9.413, 3.357, 7.021], [2.416, 4.918, 13.392], [9.093, 3.348, 13.317], [0.295, 0.471, 8.079], [10.38, 2.782, 11.028], [10.304, 8.426, 6.135], [3.252, 5.577, 12.144], [1.853, 0.997, 6.04], [1.365, 9.194, 11.63], [3.04, 5.585, 14.821], [3.703, 0.406, 11.333], [3.239, 7.473, 17.003], [9.556, 2.197, 12.298], [9.912, 2.078, 6.153], [6.963, 6.157, 6.097], [6.594, 3.12, 10.844], [0.808, 4.638, 9.351], [3.625, 4.202, 6.198], [1.872, 6.428, 7.598], [2.42, 10.362, 12.149], [7.734, 8.436, 9.463], [4.146, 7.228, 9.983], [6.054, 4.346, 9.861], [0.9, 5.561, 13.608], [3.558, 1.579, 7.967], [3.666, 2.724, 5.509], [7.738, 5.239, 17.385], [4.792, 8.691, 9.571], [5.177, 0.572, 12.067], [4.324, 0.111, 5.893], [2.386, 6.914, 6.114], [5.187, 4.408, 6.566], [7.48, 7.823, 8.0], [0.262, 10.428, 13.93], [4.714, 9.126, 6.438], [2.556, 3.998, 7.422], [8.37, 7.33, 10.425], [7.973, 5.946, 11.165], [2.148, 7.797, 18.184], [6.212, 6.22, 15.286], [6.7, 4.818, 6.943], [1.29, 4.928, 7.833], [2.01, 7.73, 11.525], [8.763, 9.685, 9.317], [6.506, 5.784, 23.248], [1.256, 8.538, 21.488], [3.081, 3.647, 17.72], [1.248, 5.81, 21.297], [9.572, 5.778, 15.328], [3.158, 2.409, 15.912], [6.044, 3.079, 15.945], [4.76, 8.54, 21.476], [4.759, 0.564, 21.291], [6.506, 0.534, 23.244], [2.959, 7.431, 19.493], [3.004, 5.785, 23.242], [10.009, 9.658, 21.786], [8.254, 1.821, 22.881], [3.242, 4.455, 19.547], [8.255, 7.07, 22.878], [1.235, 0.557, 19.255], [1.376, 4.578, 16.974], [8.457, 2.64, 17.462], [4.756, 1.822, 22.875], [4.755, 3.288, 21.486], [4.972, 0.557, 19.132], [6.346, 4.602, 19.605], [10.006, 8.222, 23.313], [0.173, 1.331, 13.11], [8.313, 0.81, 19.22], [6.504, 8.225, 23.3], [4.575, 6.133, 19.28], [4.756, 7.074, 22.87], [8.432, 8.158, 16.224], [6.504, 2.975, 23.31], [1.689, 2.298, 18.341], [1.252, 3.285, 21.485], [10.003, 5.78, 23.248], [8.262, 8.534, 21.488], [9.859, 8.713, 17.718], [10.001, 4.404, 21.778], [10.003, 2.973, 23.306], [10.492, 2.398, 15.937], [9.65, 4.64, 19.376], [7.928, 6.045, 19.259], [3.002, 4.406, 21.778], [10.098, 9.811, 19.603], [3.009, 8.224, 23.299], [2.994, 9.371, 15.827], [10.009, 0.532, 23.257], [10.336, 3.376, 18.035], [9.093, 0.073, 17.45], [3.003, 2.974, 23.305], [3.009, 9.657, 21.774], [8.262, 0.559, 21.3], [4.757, 5.81, 21.293], [8.916, 7.649, 18.903], [1.254, 1.821, 22.877], [3.01, 0.533, 23.242], [4.38, 8.104, 15.041], [6.211, 7.11, 18.994], [6.586, 9.974, 19.593], [6.571, 3.502, 17.788], [6.506, 4.406, 21.78], [8.252, 3.281, 21.486], [1.253, 7.072, 22.877], [10.036, 1.882, 19.422], [5.771, 1.182, 9.438], [8.253, 5.809, 21.296], [1.086, 6.245, 15.698], [4.352, 10.361, 17.211], [3.086, 10.409, 19.688], [1.251, 0.563, 21.296], [1.592, 9.373, 17.831], [6.512, 9.657, 21.775], [4.979, 1.416, 15.926], [1.415, 8.134, 15.292], [1.56, 0.259, 14.895], [0.756, 7.064, 17.691], [6.946, 9.002, 13.632], [7.761, 9.517, 15.101], [4.474, 8.035, 12.374], [6.61, 1.348, 11.074], [8.378, 6.066, 12.704], [6.684, 1.917, 19.137], [4.54, 6.394, 15.764], [9.57, 5.062, 13.581], [8.314, 1.251, 11.798], [9.422, 10.385, 14.838], [5.18, 9.126, 13.617], [7.911, 6.384, 15.956], [4.274, 0.029, 14.566], [1.596, 2.243, 14.927], [0.293, 9.224, 12.856], [8.869, 1.381, 16.064], [7.073, 0.637, 15.759], [4.658, 2.322, 17.99]]}, "run_times": ["melt and quench of 2 cells with the learned potential PET-MAD, 64 runs (165 atoms): 2,139 to 5,651 s each on 4 vCPUs (AMD EPYC, Intel Xeon).", "r²SCAN relaxation, 128 runs (165 atoms): 107 to 778 s each on 16 vCPUs (AMD EPYC, Intel Xeon).", "HSE06 single point, 4 runs (165 atoms): 545 to 797 s each on 16 vCPUs (AMD EPYC)."]}